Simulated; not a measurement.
{"formula": "BaCoF4", "space_group": "Cmc2_1", "property": "relaxed structure and ground state", "method": {"name": "r²SCAN+D3", "program": "dft", "in_general": "The crystal is relaxed with density functional theory in a plane-wave PAW code, using r²SCAN+D3, with spin. That is r²SCAN, a meta-GGA functional, with the D3(BJ) correction for dispersion forces. DFT starts from a learned potential's guess (PET-MAD or PET-OMat) where that lies near the starting structure, and from the starting structure too where the guess goes far. A few collinear magnetic orders are tried wherever a moment survives, and the relaxation keeps the starting symmetry unless such an order lowers it. All this is at 0 K, for perfectly ordered crystals, without zero-point energy, spin–orbit coupling or a Hubbard U. D3 adds an attraction between pairs of atoms, whose strength goes by their elements and their numbers of neighbours. It is used with Becke–Johnson damping and without its three-body term. D4 has one, but its pair terms differ too, since they depend on charges and have other fitted numbers. In the binding between layers, chains or molecules, that difference outweighed the triples in about half of 38 crystals that we compared. For some elements the pairs' strength can change abruptly with the number of neighbours, which put steps of up to 75 meV per atom in the energies of their measured crystals as we scaled the cells. Such steps turned up with Cr, Mn, Fe, Co, Ni, Ge, Mo, Tc, Ru, Pd, In, Sn, W, Re, Tl and Pb, though seldom with some of them."}, "notes": ["The dispersion term of r²SCAN+D3 can change abruptly with an atom's number of neighbours. As we scaled measured crystals' cells, this put steps of up to 15 meV per atom in the energies of some with Co. We didn't check this crystal or its elements' references for such a step. One could make its cell and energy wrong."], "values": {"volume_Å3_per_atom": 14.65, "density_g_per_cm3": 5.14, "formation_energy_eV_per_atom": -3.242, "band_gap_eV": 1.9, "least_direct_gap_eV": 1.9, "magnetic_order": "antiferromagnetic", "net_spin_moment_μB_per_formula_unit": 0.0, "largest_atomic_spin_moment_μB": 2.56}, "structure": {"cell": {"a": 4.198, "b": 14.399, "c": 5.817}, "sites": [["Ba", "4a", 0, 0.1444, 0], ["Co", "4a", 0, 0.4107, 0.0393], ["F", "4a", 0, 0.078, 0.5446], ["F", "4a", 0, 0.2993, 0.2423], ["F", "4a", 0, 0.3312, 0.7635], ["F", "4a", 0, 0.473, 0.3543]], "relaxed_in": "r²SCAN+D3", "starting_structure": "a measured one from the Crystallography Open Database", "before_relaxation": {"space_group": "Cmc2_1", "cell": {"a": 4.217, "b": 14.657, "c": 5.866}, "sites": [["Ba", "4a", 0, 0.1476, 0], ["Co", "4a", 0, 0.4129, 0.0395], ["F", "4a", 0, 0.0796, 0.5461], ["F", "4a", 0, 0.3004, 0.2392], ["F", "4a", 0, 0.3332, 0.7642], ["F", "4a", 0, 0.4716, 0.3604]]}}, "measured": ["Measured at an unlisted temperature: a = 4.217 Å, b = 14.657 Å and c = 5.866 Å (Kim et al., Journal of the American Chemical Society, 2010; COD 4103704). The relaxed volume is 3.0% smaller. In the measured cell, the relaxed fractional coordinates put every atom within 0.05 Å of its measured place."], "notes_on_the_results": {"notes": ["Relaxed BaCoF₄: space group Cmc2_1, 12 atoms in the primitive cell, 14.65 Å³ per atom, 5.14 g/cm³", "Neighbours: Ba has 11 F at 2.62 to 3.31 Å [2 more F at 3.84 Å]. Co has 6 F at 1.97 to 2.11 Å [CoF₆ octahedron, angles 80 to 97°]. F1 has 2 Co at 2.11 Å (171° apart) and 3 Ba (1 at 2.82, 1 at 3.21 and 1 at 3.31 Å). F2 has 1 Co at 1.99 Å and 3 Ba (1 at 2.64 and 2 at 2.70 Å). F3 has 1 Co at 1.97 Å and 3 Ba (2 at 2.62 and 1 at 3.02 Å). F4 has 2 Co at 1.99 and 2.04 Å (149° apart) and 2 Ba at 2.83 Å. The shortest Ba–Co distance is 3.50 Å and Co–Co 3.88 Å.", "Formation energy: −3.242 eV per atom, from bcc Ba (space group Im-3m), ferromagnetic fcc Co (space group Fm-3m; r²SCAN+D3 puts this form 24 meV per atom lower than hcp Co) and F₂ molecules.", "Magnetism: antiferromagnetic, with no net moment. Spins are opposed in all of the Co–Co pairs at 3.88 Å and in all at 4.20 Å. The spins form alternating (112) layers, 2.4 Å apart. The pairs that F bridges at over 140° are Co–F–Co at 3.88 Å (149°) and 4.20 Å (171°), all opposed. The moments within atomic spheres, whose radii are about 0.4 of each atom's shortest bond and so grow with it, are Co ±2.56, F2 ±0.04, F3 ±0.04 μB.", "This is the lowest state found from ten collinear starts. On the structure relaxed from parallel spins, rougher runs with fewer k-points give the states these energies in meV per Co, by the share of Co–Co pairs that are opposed: this order (all at 3.89 Å, all at 4.18 Å and 1/3 at 5.87 Å), −30; half at 3.89 Å, all at 4.18 Å and 2/3 at 5.87 Å, −26; none at 3.89 Å, all at 4.18 Å and 1/3 at 5.87 Å, −21; all at 3.89 Å, none at 4.18 Å and none at 5.87 Å, −10.6; parallel, 0. With each relaxed and with the full k-points, this state lies 43 meV per Co below parallel spins. The list leaves out further states, from −10.5 up.", "This order strains the crystal by up to 0.3% and shifts atoms by up to 0.02 Å, which is averaged out in the structure above.", "Band gap (r²SCAN+D3): 1.90 eV, direct. That is in the zone of the magnetic cell, which is twice as large as the crystal's primitive cell and folds its bands."]}, "run_times": {"this_calculation": ["r²SCAN+D3 single point, 14 runs: from 5 s (12 atoms, 36 k-points, light settings) to 38 s (12 atoms, 216 k-points, spin-polarised) on 4 vCPUs, summing to 3.8 min.", "r²SCAN+D3 single point, 2 runs (24 atoms, spin-polarised): 9 s (18 k-points, light settings) and 25 s (120 k-points) on 16 vCPUs (AMD EPYC).", "r²SCAN+D3 relaxation (12 atoms, 48 k-points, spin-polarised, 6 steps): 19 s on 4 vCPUs (Intel Xeon).", "r²SCAN+D3 relaxation (24 atoms, 24 k-points, spin-polarised, 8 steps): 23 s on 16 vCPUs (AMD EPYC).", "r²SCAN+D3 single point with band energies, 2 runs (24 atoms, 120 k-points, spin-polarised): 45 s (bands at 85 k-points) and 47 s (bands at 30 k-points) on 16 vCPUs (AMD EPYC).", "s-dftd3, D3 dispersion energies at several volumes (12 atoms): 1 s on 4 vCPUs (AMD EPYC).", "Together these used 56 vCPU-minutes."]}}